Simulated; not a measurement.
{"formula": "LiPrSn", "space_group": "P6_3mc", "property": "phonon spectrum", "method": {"name": "harmonic phonons by finite displacements in r²SCAN", "program": "Our DFT code for the forces and phonopy 4.13 for the interpolation, with our own scripts for the force constants and sums", "known_error": "In our tests on crystals that r²SCAN makes metals without moments, the entropy at 298 K was typically 2% from the measured one and at worst 13% too low (13 crystals), the highest optical frequency at Γ, without any longitudinal shift, typically 4% and at worst 14% (14), and the zone's boundary wasn't tested."}, "notes": ["The force constants are from frozen waves at 4 distinct wavevectors, on a superlattice that is at least 15 Å across.", "The electrons are smeared by 0.15 eV, which weakens any anomaly that comes from the Fermi surface.", "The sums over the modes are given whether or not the crystal survives to each temperature, and leave out anharmonicity, thermal expansion and the electrons' part.", "The sums also lack the part of the 4f electrons that are held in the core.", "The k-points can move a metal's low modes far: in our tests a denser mesh raised one by half in one metal, and made a large imaginary one real in another.", "An instability that the Fermi surface causes between the calculated wavevectors could be missed, as could a weak one to a uniform strain.", "The Debye temperature is that of a Debye spectrum with the same mean frequency, and can lie far from the usual one, which rests on the sound waves.", "The dispersion's lines are in the reciprocal axes of the conventional cell, and run from Γ up to the wave that doubles the primitive cell. A point with * is interpolated, which is least sure for the lowest branches, and can make a real mode imaginary.", "Our tests of these vibrations against measurement had no crystal with a partly filled 4f shell in the core.", "The values leave out spin–orbit coupling.", "The remaining notes are on the crystal's structure and ground state.", "Pr is calculated as trivalent, with its 4f electrons held in the core, so their moment and levels are left out. Its PAW file is pslibrary's, regenerated with an added f projector that was set by agreement with VASP.", "The ground state's values with spin–orbit coupling are our DFT code's without it, plus the changes that VASP finds in r²SCAN, since our DFT code can't add it with our PAW files that hold 4f electrons in the core."], "caution": "Some of these results are doubtful; see the notes after them.", "structure": {"cell": {"a": 9.56, "c": 7.826}, "sites": [["Li", "2b", "1/3", "2/3", 0], ["Li", "6c", 0.1667, 0.8333, 0.3947], ["Pr", "2a", 0, 0, 0.1788], ["Pr", "6c", 0.4898, 0.5102, 0.6837], ["Sn", "2b", "1/3", "2/3", 0.4157], ["Sn", "6c", 0.1667, 0.8333, 0.9476]], "relaxed_in": "r²SCAN", "starting_structure": "a calculated one from the Materials Project"}, "values": {"has_imaginary_modes": false, "highest_frequency_cm-1": 397, "optical_frequencies_at_gamma_cm-1": [26, 26, 51, 70, 70, 77, 78, 79, 79, 80, 81, 81, 81, 81, 83, 83, 86, 86, 92, 92, 94, 95, 95, 98, 98, 98, 101, 102, 102, 102, 104, 108, 108, 108, 108, 111, 115, 115, 123, 123, 124, 124, 124, 125, 135, 186, 186, 187, 199, 203, 203, 205, 216, 377, 377, 377, 378, 379, 379, 380, 380, 385, 385, 387, 387, 389, 391, 391, 397], "frequencies_at_zone_boundary_cm-1": {"M": [43, 46, 49, 50, 50, 52, 57, 59, 63, 70, 75, 76, 76, 78, 79, 80, 83, 86, 86, 86, 91, 91, 93, 96, 98, 99, 100, 100, 102, 103, 103, 104, 105, 107, 110, 111, 114, 114, 115, 115, 117, 118, 121, 121, 124, 125, 126, 129, 190, 190, 193, 196, 197, 198, 208, 212, 377, 377, 378, 379, 379, 379, 381, 381, 382, 382, 388, 388, 389, 389, 390, 393], "L": [50, 50, 54, 54, 62, 62, 66, 66, 69, 69, 70, 70, 78, 78, 78, 78, 88, 88, 89, 89, 89, 89, 94, 94, 100, 100, 101, 101, 106, 106, 108, 108, 109, 109, 112, 112, 114, 114, 114, 114, 117, 117, 118, 118, 120, 120, 122, 122, 205, 205, 206, 206, 207, 207, 220, 220, 378, 378, 378, 378, 379, 379, 381, 381, 382, 382, 389, 389, 389, 389, 392, 392], "A": [54, 54, 54, 54, 70, 70, 70, 70, 71, 71, 75, 75, 78, 78, 79, 79, 79, 79, 84, 84, 84, 84, 86, 86, 98, 98, 98, 98, 98, 98, 105, 105, 105, 105, 106, 106, 112, 112, 112, 112, 120, 120, 123, 123, 123, 123, 125, 125, 202, 202, 208, 208, 208, 208, 221, 221, 378, 378, 378, 378, 378, 378, 383, 383, 383, 383, 389, 389, 389, 389, 393, 393]}, "dispersion_cm-1": {"(ζ, 0, 0)": {"ζ = 0": [0, 0, 0, 26, 26, 51, 70, 70, 77, 78, 79, 79, 80, 81, 81, 81, 81, 83, 83, 86, 86, 92, 92, 94, 95, 95, 98, 98, 98, 101, 102, 103, 103, 104, 108, 108, 108, 108, 111, 115, 115, 123, 123, 124, 124, 124, 125, 135, 186, 186, 187, 199, 203, 203, 205, 216, 377, 377, 377, 378, 379, 379, 380, 380, 385, 385, 387, 387, 389, 391, 391, 397], "ζ = 1/4*": [27, 28, 34, 34, 42, 53, 64, 67, 70, 70, 75, 77, 78, 80, 80, 82, 83, 85, 85, 88, 88, 92, 94, 96, 98, 98, 100, 100, 101, 101, 102, 104, 104, 104, 106, 107, 108, 111, 113, 115, 119, 121, 121, 122, 124, 125, 127, 133, 187, 187, 190, 197, 201, 201, 207, 214, 377, 377, 377, 378, 379, 379, 381, 381, 384, 384, 387, 388, 389, 390, 391, 395], "ζ = 1/2": [43, 46, 49, 50, 50, 52, 57, 59, 63, 70, 75, 76, 76, 78, 79, 80, 83, 86, 86, 86, 91, 91, 93, 96, 98, 99, 100, 100, 102, 103, 103, 104, 105, 107, 110, 111, 114, 114, 115, 115, 117, 118, 121, 121, 124, 125, 126, 129, 190, 190, 193, 196, 197, 198, 208, 212, 377, 377, 378, 379, 379, 379, 381, 381, 382, 382, 388, 388, 389, 389, 390, 393]}, "(ζ, ζ, 0)": {"ζ = 0": [0, 0, 0, 26, 26, 51, 70, 70, 77, 78, 79, 79, 80, 81, 81, 81, 81, 83, 83, 86, 86, 92, 92, 94, 95, 95, 98, 98, 98, 101, 102, 103, 103, 104, 108, 108, 108, 108, 111, 115, 115, 123, 123, 124, 124, 124, 125, 135, 186, 186, 187, 199, 203, 203, 205, 216, 377, 377, 377, 378, 379, 379, 380, 380, 385, 385, 387, 387, 389, 391, 391, 397], "ζ = 1/3*": [47, 51, 51, 54, 54, 56, 58, 58, 59, 62, 62, 77, 77, 77, 84, 85, 85, 85, 89, 89, 89, 92, 92, 94, 94, 99, 101, 102, 102, 102, 104, 104, 104, 106, 106, 112, 114, 114, 115, 118, 120, 120, 122, 122, 122, 125, 125, 127, 190, 193, 193, 196, 196, 196, 210, 210, 377, 377, 378, 379, 380, 380, 380, 380, 381, 383, 388, 388, 389, 389, 390, 394], "ζ = 1/2": [43, 46, 49, 50, 50, 52, 57, 59, 63, 70, 75, 76, 76, 78, 79, 80, 83, 86, 86, 86, 91, 91, 93, 96, 98, 99, 100, 100, 102, 103, 103, 104, 105, 107, 110, 111, 114, 114, 115, 115, 117, 118, 121, 121, 124, 125, 126, 129, 190, 190, 193, 196, 197, 198, 208, 212, 377, 377, 378, 379, 379, 379, 381, 381, 382, 382, 388, 388, 389, 389, 390, 393]}, "(0, 0, ζ)": {"ζ = 0": [0, 0, 0, 26, 26, 51, 70, 70, 77, 78, 79, 79, 80, 81, 81, 81, 81, 83, 83, 86, 86, 92, 92, 94, 95, 95, 98, 98, 98, 101, 102, 103, 103, 104, 108, 108, 108, 108, 111, 115, 115, 123, 123, 124, 124, 124, 125, 135, 186, 186, 187, 199, 203, 203, 205, 216, 377, 377, 377, 378, 379, 379, 380, 380, 385, 385, 387, 387, 389, 391, 391, 397], "ζ = 1/4*": [29, 29, 38, 44, 44, 60, 73, 73, 73, 73, 77, 79, 80, 80, 80, 82, 83, 83, 85, 85, 94, 94, 94, 94, 94, 96, 96, 98, 98, 98, 99, 102, 102, 103, 106, 106, 109, 109, 109, 114, 114, 123, 123, 124, 124, 124, 124, 133, 194, 196, 196, 201, 207, 207, 213, 219, 377, 377, 377, 378, 379, 379, 381, 381, 385, 385, 387, 387, 390, 390, 390, 396], "ζ = 1/2": [54, 54, 54, 54, 70, 70, 70, 70, 71, 71, 75, 75, 78, 78, 79, 79, 79, 79, 84, 84, 84, 84, 86, 86, 98, 98, 98, 98, 98, 98, 105, 105, 105, 105, 106, 106, 112, 112, 112, 112, 120, 120, 123, 123, 123, 123, 125, 125, 202, 202, 208, 208, 208, 208, 221, 221, 378, 378, 378, 378, 378, 378, 383, 383, 383, 383, 389, 389, 389, 389, 393, 393]}}, "density_of_states": {"bin_width_cm-1": 20, "percent_of_modes": [0, 1, 7, 12, 17, 21, 8, 0, 0, 4, 7, 1, 0, 0, 0, 0, 0, 0, 8, 14]}, "mean_frequency_cm-1": 169, "mean_frequency_by_element_cm-1": {"Li": 316, "Pr": 91, "Sn": 100}, "debye_temperature_of_the_mean_frequency_K": 324, "widest_gap_cm-1": 155, "branch_groups": [{"branches": 48, "range_cm-1": [0, 135], "kinetic_energy_percent": {"Sn": 49, "Pr": 49}}, {"branches": 8, "range_cm-1": [186, 222], "kinetic_energy_percent": {"Li": 91}}, {"branches": 16, "range_cm-1": [377, 397], "kinetic_energy_percent": {"Li": 98}}], "zero_point_energy_meV_per_atom": 31.4, "vibrational_free_energy_meV_per_atom": {"50 K": 31, "100 K": 25, "200 K": 3, "298 K": -30, "600 K": -174, "1000 K": -424}, "vibrational_entropy_J_per_K_mol_atoms": {"50 K": 5.4, "100 K": 14.7, "200 K": 27.9, "298 K": 36.8, "600 K": 53.5, "1000 K": 66.1}, "isochoric_heat_capacity_J_per_K_mol_atoms": {"50 K": 9.9, "100 K": 16.4, "200 K": 21.4, "298 K": 23.1, "600 K": 24.4, "1000 K": 24.8}, "isochoric_specific_heat_at_298_K_J_per_g_K": 0.26, "mean_on_site_force_constant_N_per_m": {"Li": 45, "Pr": 79, "Sn": 79}, "rms_displacement_along_one_axis_at_298_K_Å": {"Li": 0.157, "Pr": 0.096, "Sn": 0.093}, "rms_displacement_along_one_axis_at_0_K_Å": {"Li": 0.096, "Pr": 0.039, "Sn": 0.04}, "rms_displacement_by_axis_at_298_K_Å": {"Li": {"c": 0.223, "perpendicular to c": 0.111}, "Pr": {"c": 0.085, "perpendicular to c": 0.101}, "Sn": {"c": 0.108, "perpendicular to c": 0.085}}}, "ground_state": {"method": "r²SCAN", "program": "our DFT code", "energy_above_hull_meV_per_atom": 0, "magnetic_order_without_4f_moments": "none"}, "notes_on_the_results": {"notes": ["The zone's boundary is listed only where a wave doubles the cell. The softest mode there has 62% of its kinetic energy on Pr, 27% on Sn and 11% on Li. Li moves furthest.", "It's calculated as a metal, without LO–TO splitting, so if the real crystal has a gap, the top of each band of modes may be too low.", "The remaining notes are on the crystal's structure and ground state.", "Only estimates put some other structures of this formula higher, so one may still be lower. They rest partly on a stored DFT result in VASP's r²SCAN, shifted by a fit to the scale of our DFT code's r²SCAN, and partly on a structure that a learned potential relaxed, and DFT didn't.", "The ground state's bands, in r²SCAN, touch or overlap only slightly, and that functional can close a real gap."]}, "run_times": {"this_property": ["Our DFT code, r²SCAN single point, 70 runs: from 65 s (24 atoms, 288 k-points) to 27 min (48 atoms, 144 k-points) on 16 vCPUs, summing to 10 h.", "phonopy, phonon spectrum and thermal properties from given force constants (24 atoms): 2 s on 4 vCPUs (AMD EPYC).", "phonopy, phonon density of states from given force constants (24 atoms): 2 s on 4 vCPUs (AMD EPYC).", "phonopy, phonon dispersion from given force constants (24 atoms): 2 s on 4 vCPUs (AMD EPYC).", "Together these used 164 vCPU-hours."]}}